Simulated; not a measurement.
{"formula": "WRh2Ir", "space_group": "Amm2", "property": "Bader charges", "method": {"name": "r²SCAN, with Bader's analysis of the density", "program": "our DFT code", "known_error": "In our tests on over 100 crystals, our DFT code's and VASP's mean charges of an element differed by 0.01 e in the median, and by about 0.3 e at most, in perchlorates, where our DFT code's match a calculation with all the electrons."}, "notes": ["A Bader charge is not an oxidation state: in a salt it's usually smaller, and in an alloy it also counts how the atoms share the space.", "Our own script averages the atoms' charges, and gives any maximum of the density on a bond between two like atoms of a non-metal or metalloid to those atoms.", "Electrons between the atoms, as in an electride, count as an atom's unless the density has a maximum there.", "The values leave out spin–orbit coupling."], "values": {"mean_charges_e": {"W": 1.2, "Rh": -0.31, "Ir": -0.59}, "mean_basin_volumes_Å3": {"W": 12.7, "Rh": 14.1, "Ir": 15.9}}, "structure": {"cell": {"a": 4.36, "b": 5.487, "c": 9.479}, "sites": [["W", "2a", 0, 0, 0], ["W", "2b", 0.5, 0, 0.332], ["Rh", "2a", 0, 0, 0.5004], ["Rh", "2b", 0.5, 0, 0.8328], ["Rh", "4d", 0, 0.2495, 0.251], ["Ir", "4e", 0.5, 0.2487, 0.5829]], "relaxed_in": "r²SCAN", "starting_structure": "a calculated one from the Open Quantum Materials Database"}, "ground_state": {"method": "r²SCAN", "program": "our DFT code", "energy_above_hull_meV_per_atom": 0, "magnetic_order": "none"}, "run_times": {"this_property": ["Our DFT code, r²SCAN single point with Bader charges (8 atoms, 864 k-points): 42 s on 4 vCPUs (Intel Xeon)."]}}